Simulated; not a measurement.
{"formula": "ZnGa4Al", "space_group": "C2/c", "property": "optical response and colour of a metal", "method": {"name": "r²SCAN", "program": "dft", "known_error": "In our tests on 21 metals, its reflectance near 633 nm missed the measured one by 4 percentage points in the median, but by 19 to 28 in copper, TiN and AuAl₂, and in an earlier test by 38 in VN."}, "notes": ["The spectrum is that of independent particles, without local fields or spin–orbit coupling. The free electrons' damping isn't calculated, but taken as 0.1 eV. The transitions between bands are smeared by 0.1 eV, and their lifetimes, which would smooth peaks and dips, are left out.", "A reflectance is a flat surface's at normal incidence, and the colour is that of its mirror reflection in daylight. They and ε are means over polarisations. The film is free-standing and has that mean ε, and the sunlight is AM1.5G. The sphere is far smaller than the wavelength, and a value for a range is a mean over photon energy.", "The lowest plasmon is taken as the first energy at which ε₁ rises through zero with an ε₂ under 2, or under 5 if that zero is sharp. The strongest peak of energy loss can lie far higher. Over 8 eV ε₁ often grazes zero, so the plasmon can be many eV wide, and another zero could have counted. Its energy hasn't been tested against measurement."], "caution": "The crystal's structure or ground state is in some doubt; see the notes after the results.", "values": {"unscreened_plasma_energy_of_free_electrons_eV": 7.89, "least_unscreened_plasma_energy_over_polarisations_eV": 6.89, "polarisation_of_plasmon_and_onset": "in the direction in which the crystal conducts best", "lowest_plasmon_eV": 13.83, "interband_onset_eV": null, "reflectance_percent": {"450 nm": 88, "550 nm": 88, "633 nm": 88, "650 nm": 88}, "permittivity_at_633_nm": {"ε1": -49, "ε2": 28}, "interband_ε2": {"0.5 eV": 228, "0.75 eV": 154, "1 eV": 108, "1.25 eV": 71, "1.5 eV": 52, "2 eV": 26, "3 eV": 8.3, "5 eV": 1.7}, "plasmonic_quality_−ε1/ε2_at_633_nm": 1.7, "colour_CIELAB": {"L*": 95, "a*": 0, "b*": 0, "C*": 0}, "sunlight_absorbed_by_an_opaque_piece_percent": 12, "daylight_through_a_10_nm_film_percent": 9, "width_of_hyperbolic_range_eV": 0.0, "absorption_of_a_small_sphere_in_water_um2_per_um3": {"400 to 700 nm": 3.5, "700 to 1350 nm": 1.0}, "mean_interband_ε2_from_800_to_2500_nm": 113}, "structure": {"cell": {"a": 7.781, "b": 14.654, "c": 4.116, "beta": 116.37}, "sites": [["Zn", "4e", 0, 0.0589, 0.25], ["Ga", "8f", 0.1358, 0.2121, 0.6344], ["Ga", "8f", 0.2082, 0.4333, 0.9306], ["Al", "4e", 0, 0.3667, 0.25]], "relaxed_in": "r²SCAN", "starting_structure": "a calculated one from the Alexandria database"}, "ground_state": {"method": "r²SCAN", "program": "dft", "energy_above_hull_meV_per_atom": 120, "magnetic_order": "none"}, "notes_on_the_results": {"notes": ["The free electrons' plasma energy is 7.89 eV (9.0 perpendicular to the bc plane, 7.7 along c and 6.9 along b). The plasmon is given for light polarised in the direction in which the crystal conducts best. With the transitions between bands, the lowest plasmon lies at 13.83 eV, where that polarisation's ε₁ rises through zero and ε₂, with the free electrons' part, is 0.16.", "For light polarised in the direction in which the crystal conducts best, the ε₂ of the transitions between bands is already over 1 at 0.3 eV, the lowest energy that is looked at, so no onset is given. A clear window, in which it stays under 1 just above the plasmon, is looked for only where the plasmon lies under 5 eV.", "At 633 nm, depending on the polarisation, the reflectance runs from 85 to 92%, a contrast of 7 points.", "The absorption of a small sphere of it in water has no strong, clear peak between 0.5 and 5 eV, but rises to 37 μm² per μm³ by 5 eV. The sphere's plasmon needs ε₁ near −3.5 and a small ε₂.", "The remaining notes are on the crystal's structure and ground state.", "The crystal's relaxation moved far from the starting structure."]}, "run_times": {"this_property": ["r²SCAN single point with independent-particle optics (12 atoms, 300 k-points, 133 bands, k·p interpolation between the k-points): 2.3 min on 16 vCPUs (Intel Xeon)."]}}